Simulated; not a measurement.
{"formula": "La2Y3Pt4", "space_group": "P2_1/c", "property": "plasma frequency and Fermi velocity", "method": {"name": "r²SCAN", "program": "The DFT code and BoltzTraP2 26.3.1", "known_error": "In our tests on 28 metals, its plasma frequencies missed the measured ones by 13% in the median and were mostly too high, most of all in the magnets Fe and FeSn, at 1.7 and 2.6 times the measured."}, "notes": ["BoltzTraP2 interpolated the bands from 2667 irreducible k-points. The sums over the Fermi surface are at 300 K, without spin–orbit coupling. The plasma frequency is Drude's, unscreened. All electrons are taken to have one mean free path λ, which isn't calculated. Correlations that make electrons heavier are left out."], "structure": {"cell": {"a": 7.62, "b": 7.651, "c": 8.024, "beta": 108.97}, "sites": [["La", "4e", 0.3013, 0.1769, 0.4104], ["Y", "2a", 0, 0, 0], ["Y", "4e", 0.2549, 0.6634, 0.2505], ["Pt", "4e", 0.0012, 0.1341, 0.6255], ["Pt", "4e", 0.4063, 0.5387, 0.6311]], "relaxed_in": "r²SCAN", "starting_structure": "a calculated one from the Alexandria database"}, "values": {"plasma_frequency_eV": 1.96, "rms_fermi_velocity_1e5_m_per_s": 2.13, "resistivity_times_mean_free_path_1e-16_ohm_m2": 30.0, "lowest_plasma_frequency_eV": 1.72, "highest_plasma_frequency_eV": 2.27, "resistivity_times_mean_free_path_along_best_axis_1e-16_ohm_m2": 22.8, "resistivity_times_mean_free_path_along_worst_axis_1e-16_ohm_m2": 36.3}, "ground_state": {"method": "r²SCAN", "program": "dft", "energy_above_hull_meV_per_atom": 0, "magnetic_order": "none"}, "notes_on_the_results": {"notes": ["The plasma frequency is 2.27 eV at 4° from c, 1.85 along b and 1.72 at 4° from the normal to the bc plane, with a root mean square of 1.96. On their own k-mesh, these sums have 0.80 states per eV and atom at the Fermi level.", "The resistivity times λ is 22.8 × 10⁻¹⁶ Ω m² along c, 35.0 along b and 36.3 normal to the bc plane, with a harmonic mean of 30.0."]}, "run_times": {"this_property": ["r²SCAN single point with band energies, 13 runs (18 atoms, 5×5×5 k-mesh): from 23 s (bands at 60 k-points) to 2.4 min (bands at 667 k-points) on 16 vCPUs, summing to 15 min.", "BoltzTraP2, band interpolation and Boltzmann transport, 5 runs (18 atoms, 10 bands): from 2 s (147 irreducible k-points) to 37 s (2,667 irreducible k-points) on 4 vCPUs (AMD EPYC), summing to 52 s.", "Together these used 4.1 vCPU-hours."]}}